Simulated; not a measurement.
{"formula": "RbCl", "space_group": "Fm-3m", "property": "an insulator's onset of absorption, refractive index and limiting solar efficiency", "method": {"name": "an absorption spectrum, starting from the crystal as relaxed in r²SCAN+rVV10", "program": "dft", "settings": {"gap": "G0W0", "wavelength": 589, "thickness": 500}, "run_in": "r²SCAN+rVV10", "by_quantity": ["optical gap: r²SCAN+rVV10 with independent particles and G₀W₀'s gap, where absorption reaches 1 per μm", "band gap: G₀W₀ from r²SCAN", "birefringence: r²SCAN+rVV10 with independent particles and G₀W₀'s gap, at 589 nm; in size", "birefringence: r²SCAN+rVV10 with independent particles and G₀W₀'s gap, at long wavelengths; in size", "electronic permittivity: r²SCAN+rVV10 with independent particles and G₀W₀'s gap", "refractive index: r²SCAN+rVV10 with independent particles and G₀W₀'s gap, at 589 nm", "refractive index: r²SCAN+rVV10 with independent particles and G₀W₀'s gap, at long wavelengths"], "in_general": "Direct transitions are summed as independent particles, usually on r²SCAN's bands, and all are moved by one shift, to the chosen method's least direct gap. Excitons, local fields, phonons and spin–orbit coupling are left out. Abbe numbers are typically a quarter too high, and absorption near the edge is often only half the measured. The DFT code gives the shifted dielectric function and the gap's transitions, from few k-points, since it interpolates by k·p theory. Our own scripts work out the absorption, indices, Kane energy and a film's limiting efficiency under NREL's ASTM G173 spectrum.", "caveats": ["A shift to G₀W₀'s gap, with no excitons to draw the absorption back down, tends to make the index and its dispersion too low, most where the gap is wide."]}, "notes": ["A shift to G₀W₀'s gap, with no excitons to draw the absorption back down, tends to make the index and its dispersion too low, most where the gap is wide. Our tests of the index and the Abbe number were with HSE06's gap."], "structure": {"cell": {"a": 6.547}, "sites": [["Rb", "4a", 0, 0, 0], ["Cl", "4b", 0.5, 0.5, 0.5]], "relaxed_in": "r²SCAN+rVV10", "starting_structure": "a measured one from the Crystallography Open Database"}, "values": {"photon_energy_at_which_absorption_reaches_1_per_μm_in_eV": 8.33, "height_of_the_onset_of_absorption_above_the_band_gap_in_eV": 0.0, "Kane_energy_of_the_transition_across_the_least_direct_gap_in_eV": 6.29, "spread_of_the_onset_of_absorption_between_polarisations_in_eV": 0, "absorption_coefficient_at_589_nm_in_per_μm": 0, "limiting_solar_efficiency_of_a_film_500_nm_thick_in_%": 0, "refractive_index_at_589_nm": 1.49, "refractive_index_at_589_nm_if_that_lies_below_the_direct_gap": 1.49, "long-wave_refractive_index_by_independent_particles": 1.48, "electronic_permittivity_by_independent_particles": 2.19, "birefringence_at_589_nm": 0, "birefringence_at_589_nm_if_that_lies_below_the_direct_gap": 0, "long-wave_birefringence_by_independent_particles": 0, "Abbe_number": 75.7, "band_gap_by_G₀W₀_to_which_the_spectrum_is_moved_in_eV": 8.32}, "notes_on_the_results": {"notes": ["Optical spectrum by independent particles, in the DFT code with r²SCAN+rVV10, without excitons, local fields, phonons or spin–orbit coupling. Every transition is moved up by 2.79 eV, which makes the least direct gap the same as in G₀W₀ from r²SCAN, 8.32 eV. That is also its band gap.", "The transition across r²SCAN+rVV10's least direct gap, at Γ, is allowed: its Kane energy 2|p|²/m is 6.29 eV, as a mean over polarisations. That is summed over the 3 transitions within about 0.03 eV of the lowest.", "Averaged over polarisations, absorption reaches 1 per μm (10⁴ cm⁻¹) at 8.33 eV, which is at the band gap of 8.32 eV, and 10 per μm at 8.81 eV. At 589 nm (2.10 eV) there is none.", "Up to 15 eV, the mean ε₂ has peaks of 3.6 at 11.1 eV and 3.9 at 13.5 eV.", "With the ions held, the mean permittivity is 2.19 in the static limit, for a long-wave index of 1.48. At 589 nm the refractive index is 1.49. The index rises by 0.0065 from 656 to 486 nm, for an Abbe number of 75.7.", "So wide a gap takes little sunlight: a film 500 nm thick would have a limiting efficiency of 0.0%."]}, "run_times": {"this_calculation": ["G₀W₀@r²SCAN quasiparticle energies with their ground state, 6 runs (2 atoms): from 4 s (3×3×3 k-mesh, 167 bands, 100 eV screening cutoff) to 4.6 min (2×2×2 k-mesh, 1,283 bands, 400 eV screening cutoff) on 4 vCPUs (Intel Xeon), summing to 5.6 min.", "r²SCAN+rVV10 single point with band energies (2 atoms, 5×5×5 k-mesh, bands at 7 k-points): 2 s on 4 vCPUs (AMD EPYC).", "r²SCAN+rVV10 single point with independent-particle optics, 2 runs (2 atoms, 6×6×6 k-mesh): 3 s (1 k-point for the optics, 9 empty bands) and 6 s (14 empty bands) on 4 vCPUs (Intel Xeon).", "Together these used 23 vCPU-minutes."]}}